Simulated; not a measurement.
{"material": "amorphous SiO₂/largely crystalline HfO₂ with an oxide layer of 75% Ho and 25% Ti", "family": "dipole layers between amorphous silica and largely crystalline hafnia", "design": {"dopant": "Ti", "codopant": "Ho", "share": 75}, "added_cations_1e14_per_cm2": {"Ho": 5.44, "Ti": 1.81}, "method": "Learned potentials made this structure. NEP89 quenched the two films, and PET-MAD relaxed them, and then, with every mass set to 25 u, melted the middle of the stack at 5000 K, held it at 3200 K for 4.5 ps, cooled it to 1400 K in 9 ps and then to 100 K, and relaxed it. r²SCAN in our DFT code at 500 eV (PAW, Γ point, dipole correction) then relaxed it for up to 12 steps, towards 0.12 eV/Å. Atoms tagged 0 stayed where the potentials put them, and those tagged 2 moved as one body. The undoped stacks' and crystalline oxides' values were calculated beforehand in our DFT code, with the same PAW files. A threshold shift is the vacuum step of a blank, which is the same stack with a layer of HfO₂, less this stack's. The learned potential is poor for open 4f shells, so it melted Y in place of Ho, and only the DFT relaxation tells the two apart. There Ho is trivalent, with its 4f electrons held in the core, so their levels are left out of the gap.", "check_against_measurements": "This method missed its check: for six elements, differences between mean shifts were 0.32 V off, where 0.25 was allowed and predicting no change gives 0.44. That supports a large change's direction, and not its size. The other quantities are unchecked. No measured shift was compared for Ho. Measured with Ti alone, in other stacks: about +0.25 V for 1 nm of its oxide (Maeng et al., Applied Physics Letters 96, 082905, 2010).", "limits": "There is no silicon channel, gate metal or fixed charge, and the layer was put at the interface by hand. The potentials have no explicit long-range electrostatics. PET-MAD's energies favour large dipoles more than r²SCAN's do, so it probably exaggerates differences between layers. The slab's free faces can set its gap. The melt's height is fixed by an assumed volume for each oxide, which the added thickness mostly repeats.", "note": "This is one small glass. Its step scatters from glass to glass by 0.6 to 1.2 V, depending on the layer, so only the mean of many is a prediction. A state's shares are as our DFT code divides it among the atoms, and another division would give other shares.", "caution": "Some of these results are doubtful; see the notes after them.", "zero_of_the_shifts": "The blank only adds HfO₂ to HfO₂, which should shift nothing, yet its vacuum step lies 0.26 ± 0.05 V from that of the stack with no layer, for an unknown cause. So the zero of these shifts is unsure by about that much, and those from the blank were mostly more negative than the measured ones. This layer's mean shift is negative from the blank and positive from the stack with no layer, so the calculation doesn't show which way it moves a threshold.", "threshold_shift_of_all_cells_V": {"mean": -0.199, "standard_error": 0.074, "cells": 127, "mean_from_the_stack_with_no_layer": 0.061}, "r2SCAN": {"vacuum_step_hafnia_less_silica_eV": -1.602, "slab_gap_eV": 3.416, "highest_filled_state_shares": {"Si": 0.0, "O": 0.96, "Hf": 0.02, "Ho": 0.02, "Ti": 0.0}, "lowest_empty_state_shares": {"Si": 0.0, "O": 0.23, "Hf": 0.05, "Ho": 0.01, "Ti": 0.71}, "threshold_shift_V": 0.229, "largest_force_left_eV_per_angstrom": 0.426, "dopants": {"Ho": {"effective_coordination_number": 5.34, "oxygen_bond_angstrom": 2.251, "share_of_its_oxygens_on_Si": 0.33, "share_of_its_oxygens_on_Hf": 0.7}, "Ti": {"effective_coordination_number": 3.8, "oxygen_bond_angstrom": 1.83, "share_of_its_oxygens_on_Si": 0.14, "share_of_its_oxygens_on_Hf": 0.71}}, "Si_O_Si_bridges": 43, "oxygens_on_one_Si": 10, "O_O_bonds": 0}, "structure_from_the_learned_potentials": {"cell_angstrom": [10.5, 10.5, 29.0], "elements": "Si Si Si O Si O Si O O O O Si Si Si Si O O Si O Si Si O O Si O Si O O Si O O Si O Si O Si Si O Si Si Si O O O O O O O O Si O O O O Si O O O O O O O O O O O O O O O O O O Hf Hf O O O O O O O O O Hf O O O O O O O O Hf O O O Hf O Hf O O Hf O Hf Hf Hf O O O Hf O O Hf Hf O O Hf O O Hf Hf O O O Hf Hf O O Hf Hf O Hf O O O O Hf Hf O O Hf O O O O Ho Ho Ho O O O O O Ti O Ho O Ti Ho Ho O O O O", "tags": "101111000111011101011101101001101000010001110000010101001001000001010111211112112111222122212111221211221122222222112222112121111211212112121221111111111111111111111", "positions_angstrom": [[4.422, 7.204, 10.508], [4.583, 10.281, 6.12], [8.26, 7.239, 11.91], [0.637, 0.74, 11.604], [9.813, 0.028, 10.943], [9.993, 4.364, 11.992], [7.96, 3.932, 8.506], [3.571, 0.845, 5.362], [2.392, 4.998, 7.624], [4.211, 3.934, 13.397], [5.78, 6.84, 9.675], [0.121, 7.229, 14.028], [2.43, 1.911, 5.879], [3.884, 10.356, 10.976], [4.722, 2.619, 10.554], [3.01, 0.529, 9.766], [4.439, 0.126, 7.723], [2.895, 3.306, 12.695], [9.932, 1.533, 7.379], [0.171, 4.27, 13.454], [8.436, 4.185, 11.63], [4.562, 6.439, 11.968], [4.771, 2.489, 8.901], [1.68, 0.517, 12.845], [5.703, 3.788, 10.967], [3.667, 1.329, 8.525], [3.191, 6.543, 9.693], [2.744, 3.464, 5.451], [8.448, 7.494, 6.677], [7.664, 5.114, 16.239], [5.006, 1.083, 11.169], [3.612, 7.319, 6.407], [1.77, 4.423, 13.15], [7.721, 10.218, 5.939], [0.664, 5.128, 5.759], [2.115, 6.365, 8.456], [6.062, 6.389, 8.146], [7.711, 5.655, 12.011], [2.249, 4.91, 6.0], [8.604, 1.15, 8.232], [9.87, 1.815, 5.775], [4.398, 8.842, 10.652], [10.352, 9.156, 10.165], [8.743, 7.216, 10.37], [9.361, 3.34, 5.438], [0.924, 1.578, 5.31], [7.606, 2.42, 8.047], [9.434, 7.773, 7.955], [8.337, 8.736, 5.637], [9.995, 7.728, 9.455], [4.711, 6.505, 7.286], [8.342, 3.917, 10.069], [7.852, 10.403, 7.551], [8.758, 10.494, 12.163], [9.651, 4.77, 6.181], [9.295, 4.494, 7.754], [0.716, 6.649, 9.272], [6.132, 10.405, 5.594], [3.072, 6.178, 5.351], [10.233, 8.178, 15.275], [4.128, 8.732, 5.821], [7.008, 7.414, 7.371], [8.808, 6.131, 5.847], [6.715, 4.896, 8.135], [2.352, 7.602, 7.417], [9.549, 7.455, 12.83], [8.712, 0.802, 5.195], [7.594, 3.293, 12.677], [2.51, 1.845, 7.506], [9.093, 0.898, 9.745], [6.977, 8.043, 12.452], [2.321, 1.952, 13.302], [8.688, 1.688, 23.731], [4.485, 3.485, 19.5], [7.425, 10.442, 19.769], [2.785, 4.144, 18.925], [2.173, 9.291, 19.377], [8.658, 3.438, 21.777], [0.914, 6.588, 18.862], [9.183, 3.225, 18.182], [1.004, 8.674, 23.805], [4.658, 8.698, 20.149], [5.068, 5.229, 20.248], [5.752, 3.592, 18.006], [4.813, 5.176, 22.261], [8.692, 8.68, 23.741], [8.656, 10.427, 21.785], [3.764, 4.862, 16.169], [5.933, 3.429, 21.965], [3.443, 1.68, 23.743], [8.661, 6.938, 21.775], [2.006, 1.271, 18.957], [0.688, 6.932, 21.975], [2.378, 5.677, 17.451], [5.868, 6.894, 17.461], [9.824, 5.016, 20.175], [3.444, 8.671, 23.731], [7.402, 6.929, 23.357], [10.175, 1.601, 20.177], [10.068, 5.184, 22.262], [7.267, 1.92, 19.986], [7.312, 8.356, 15.465], [7.397, 3.434, 23.357], [3.409, 6.909, 21.783], [2.222, 7.462, 20.012], [0.444, 10.454, 19.197], [10.068, 8.679, 22.274], [3.403, 10.433, 21.786], [3.404, 3.42, 21.777], [3.442, 5.167, 23.737], [10.069, 1.681, 22.269], [1.002, 1.682, 23.799], [0.999, 5.182, 23.795], [7.4, 10.431, 23.365], [3.812, 0.008, 19.035], [7.474, 5.67, 19.38], [0.681, 3.431, 21.978], [2.153, 10.427, 23.374], [6.253, 8.677, 23.789], [0.682, 10.429, 21.991], [8.078, 3.697, 19.696], [5.723, 7.03, 19.466], [6.248, 5.18, 23.786], [0.902, 4.35, 17.133], [8.689, 5.188, 23.728], [5.697, 4.282, 16.072], [5.782, 4.942, 12.603], [5.797, 5.7, 14.485], [7.371, 8.267, 19.811], [2.152, 6.923, 23.368], [9.117, 6.957, 19.57], [10.24, 8.63, 20.191], [4.812, 1.681, 22.267], [8.899, 10.266, 18.467], [6.25, 1.686, 23.79], [5.943, 10.471, 18.452], [3.571, 6.768, 18.803], [4.82, 8.675, 22.264], [9.255, 9.441, 16.532], [5.928, 10.43, 21.98], [6.19, 2.539, 15.378], [2.152, 3.427, 23.366], [5.934, 6.926, 21.966], [3.788, 10.458, 16.997], [3.23, 3.088, 11.115], [2.962, 10.178, 12.272], [0.81, 3.25, 19.163], [5.925, 0.605, 16.313], [9.566, 4.016, 16.205], [10.328, 5.582, 14.43], [1.145, 10.341, 14.169], [4.445, 8.328, 14.493], [8.291, 0.476, 15.75], [8.804, 7.528, 17.58], [7.386, 6.891, 16.582], [4.529, 1.596, 20.119], [3.419, 6.336, 14.347], [0.568, 9.995, 17.174], [6.117, 8.688, 14.0], [2.201, 9.297, 15.716], [8.017, 1.307, 13.679], [10.034, 3.032, 14.28], [1.639, 7.375, 13.592], [6.192, 10.46, 14.113], [2.372, 7.161, 16.156]]}, "structure_after_r2SCAN": {"cell_angstrom": [10.5, 10.5, 29.0], "elements": "Si Si Si O Si O Si O O O O Si Si Si Si O O Si O Si Si O O Si O Si O O Si O O Si O Si O Si Si O Si Si Si O O O O O O O O Si O O O O Si O O O O O O O O O O O O O O O O O O Hf Hf O O O O O O O O O Hf O O O O O O O O Hf O O O Hf O Hf O O Hf O Hf Hf Hf O O O Hf O O Hf Hf O O Hf O O Hf Hf O O O Hf Hf O O Hf Hf O Hf O O O O Hf Hf O O Hf O O O O Ho Ho Ho O O O O O Ti O Ho O Ti Ho Ho O O O O", "tags": "101111000111011101011101101001101000010001110000010101001001000001010111211112112111222122212111221211221122222222112222112121111211212112121221111111111111111111111", "positions_angstrom": [[4.393, 7.239, 10.476], [4.583, 10.281, 6.12], [8.32, 6.875, 11.844], [0.578, 0.606, 11.641], [9.793, -0.13, 10.908], [10.26, 4.087, 11.866], [7.96, 3.932, 8.506], [3.571, 0.845, 5.362], [2.392, 4.998, 7.624], [4.45, 3.885, 13.364], [5.758, 6.748, 9.708], [0.121, 7.007, 13.915], [2.43, 1.911, 5.879], [3.932, 10.351, 10.949], [4.857, 2.605, 10.548], [3.03, 0.542, 9.778], [4.439, 0.126, 7.723], [3.096, 3.224, 12.689], [9.932, 1.533, 7.379], [0.368, 4.067, 13.362], [8.69, 3.797, 11.579], [4.392, 6.468, 11.937], [4.771, 2.489, 8.901], [1.713, 0.429, 12.816], [5.89, 3.727, 11.024], [3.667, 1.329, 8.525], [3.165, 6.6, 9.676], [2.744, 3.464, 5.451], [8.448, 7.494, 6.677], [7.47, 4.422, 15.991], [5.079, 1.053, 11.158], [3.612, 7.319, 6.407], [1.98, 4.35, 13.145], [7.721, 10.218, 5.939], [0.664, 5.128, 5.759], [2.115, 6.365, 8.456], [6.062, 6.389, 8.146], [7.973, 5.243, 12.09], [2.249, 4.91, 6.0], [8.604, 1.15, 8.232], [9.87, 1.815, 5.775], [4.49, 8.861, 10.577], [10.373, 9.019, 10.141], [8.736, 6.991, 10.3], [9.361, 3.34, 5.438], [0.924, 1.578, 5.31], [7.606, 2.42, 8.047], [9.434, 7.773, 7.955], [8.337, 8.736, 5.637], [9.987, 7.614, 9.437], [4.711, 6.505, 7.286], [8.453, 3.829, 10.017], [7.852, 10.403, 7.551], [8.671, 10.09, 12.012], [9.651, 4.77, 6.181], [9.295, 4.494, 7.754], [0.701, 6.547, 9.242], [6.132, 10.405, 5.594], [3.072, 6.178, 5.351], [10.226, 7.949, 15.148], [4.128, 8.732, 5.821], [7.008, 7.414, 7.371], [8.808, 6.131, 5.847], [6.715, 4.896, 8.135], [2.352, 7.602, 7.417], [9.555, 7.301, 12.731], [8.712, 0.802, 5.195], [8.031, 2.69, 12.473], [2.51, 1.845, 7.506], [9.12, 0.82, 9.732], [6.839, 7.336, 12.355], [2.474, 1.852, 13.2], [8.677, 1.065, 23.426], [4.552, 2.804, 19.034], [7.209, 9.821, 19.522], [2.84, 3.503, 18.59], [2.131, 8.68, 19.07], [8.647, 2.816, 21.471], [0.816, 6.002, 18.548], [9.247, 2.575, 17.828], [0.992, 8.051, 23.499], [4.758, 8.153, 19.852], [5.102, 4.518, 19.879], [5.36, 2.516, 17.224], [4.801, 4.553, 21.956], [8.68, 8.058, 23.435], [8.644, 9.805, 21.479], [3.747, 4.489, 15.877], [5.921, 2.807, 21.659], [3.431, 1.058, 23.438], [8.65, 6.316, 21.47], [1.958, 0.668, 18.759], [0.677, 6.31, 21.67], [2.375, 5.151, 17.22], [5.807, 6.356, 17.228], [9.89, 4.37, 19.871], [3.432, 8.049, 23.426], [7.391, 6.307, 23.052], [10.094, 1.082, 19.881], [10.057, 4.562, 21.957], [7.172, 1.343, 19.609], [7.262, 7.96, 15.314], [7.385, 2.811, 23.052], [3.398, 6.287, 21.478], [2.021, 6.875, 19.764], [0.366, 9.872, 18.987], [10.057, 8.056, 21.968], [3.391, 9.81, 21.481], [3.392, 2.798, 21.472], [3.43, 4.544, 23.432], [10.058, 1.059, 21.964], [0.99, 1.06, 23.494], [0.988, 4.559, 23.49], [7.388, 9.809, 23.06], [3.74, -0.591, 18.755], [7.497, 4.938, 19.068], [0.669, 2.809, 21.673], [2.142, 9.805, 23.069], [6.242, 8.055, 23.483], [0.67, 9.806, 21.686], [8.221, 3.019, 19.41], [5.683, 6.395, 19.211], [6.236, 4.558, 23.481], [0.898, 3.832, 16.91], [8.678, 4.566, 23.422], [5.574, 3.695, 15.477], [5.879, 5.213, 12.39], [5.938, 5.646, 14.374], [7.36, 7.591, 19.496], [2.14, 6.301, 23.062], [9.06, 6.316, 19.191], [10.27, 7.967, 19.898], [4.8, 1.058, 21.961], [8.774, 9.631, 18.342], [6.238, 1.064, 23.485], [5.876, 9.888, 18.089], [3.477, 6.181, 18.661], [4.808, 8.053, 21.959], [9.005, 8.994, 16.384], [5.916, 9.808, 21.675], [6.169, 2.035, 14.687], [2.141, 2.805, 23.06], [5.923, 6.303, 21.661], [3.662, 10.03, 16.746], [3.392, 3.129, 11.103], [2.981, 10.086, 12.202], [0.861, 2.638, 18.826], [5.704, 0.374, 16.114], [9.556, 3.603, 15.989], [10.356, 5.376, 14.27], [1.24, 10.247, 14.153], [4.334, 8.001, 14.544], [8.092, 0.05, 15.59], [8.678, 6.82, 17.205], [7.195, 6.272, 16.175], [4.507, 0.979, 19.818], [3.332, 6.086, 14.247], [0.388, 9.562, 17.008], [5.974, 8.205, 13.945], [2.011, 8.898, 15.587], [7.728, 0.813, 13.492], [10.382, 2.813, 14.204], [1.637, 7.266, 13.531], [6.021, 9.953, 13.924], [2.255, 6.718, 16.027]]}, "notes_on_the_results": {"known_limit": "Where our DFT code holds a lanthanide's 4f shell in the core, it uses pslibrary's PAW files with an added f projector. That projector was set by agreement with VASP, so a repeat in VASP isn't wholly independent. "}, "run_times": ["melt and quench of 2 cells with the learned potential PET-MAD, 64 runs (165 atoms): 2,099 to 6,058 s each on 4 vCPUs (AMD EPYC, Intel Xeon).", "r²SCAN relaxation in our DFT code, 128 runs (165 atoms): 140 to 911 s each on 16 vCPUs (AMD EPYC, Intel Xeon).", "HSE06 single point in our DFT code, 4 runs (165 atoms): 481 to 736 s each on 16 vCPUs (AMD EPYC)."]}